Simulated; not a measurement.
{"formula": "K2Ti6O13", "space_group": "C2/m", "property": "relaxed structure and ground state", "method": {"name": "optB86b-vdW", "program": "VASP 6.6.1", "in_general": "The crystal is relaxed with density functional theory in VASP, a plane-wave PAW code, using optB86b-vdW, a nonlocal van der Waals functional, with spin. DFT starts from a learned potential's guess (PET-MAD or PET-OMat) where that lies near the starting structure, and from the starting structure too where the guess goes far. A few collinear magnetic orders are tried wherever a moment survives, and the relaxation keeps the starting symmetry unless such an order lowers it. All this is at 0 K, for perfectly ordered crystals, without zero-point energy, spin–orbit coupling or a Hubbard U. VASP gives the energies, forces and stresses, and our own optimiser moves the atoms and the cell, with the stress corrected for the finite cutoff."}, "structure": {"cell": {"a": 15.592, "b": 3.797, "c": 9.146, "beta": 99.68}, "sites": [["K", "4i", 0.4542, 0, 0.2437], ["Ti", "4i", 0.1147, 0, 0.0974], ["Ti", "4i", 0.1705, 0, 0.438], ["Ti", "4i", 0.2321, 0, 0.7754], ["O", "2a", 0, 0, 0], ["O", "4i", 0.0769, 0, 0.2918], ["O", "4i", 0.1336, 0, 0.6167], ["O", "4i", 0.1678, 0, 0.917], ["O", "4i", 0.2393, 0, 0.2417], ["O", "4i", 0.2969, 0, 0.5713], ["O", "4i", 0.3588, 0, 0.8862]], "relaxed_in": "optB86b-vdW", "starting_structure": "a measured one from the Crystallography Open Database", "before_relaxation": {"space_group": "C2/m", "cell": {"a": 15.582, "b": 3.82, "c": 9.112, "beta": 99.76}, "sites": [["K", "4i", 0.454, 0, 0.2474], ["Ti", "4i", 0.1142, 0, 0.098], ["Ti", "4i", 0.1716, 0, 0.4386], ["Ti", "4i", 0.2325, 0, 0.7762], ["O", "2a", 0, 0, 0], ["O", "4i", 0.0764, 0, 0.291], ["O", "4i", 0.133, 0, 0.616], ["O", "4i", 0.1677, 0, 0.917], ["O", "4i", 0.237, 0, 0.237], ["O", "4i", 0.2964, 0, 0.572], ["O", "4i", 0.3591, 0, 0.891]]}}, "values": {"volume_Å3_per_atom": 12.71, "density_g_per_cm3": 3.57, "formation_energy_eV_per_atom": -3.123, "band_gap_eV": 2.88, "least_direct_gap_eV": 2.97, "magnetic_order": "none"}, "measured": ["Measured at an unlisted temperature: a = 15.582 Å, b = 3.820 Å, c = 9.112 Å and β = 99.76° (Cid-Dresdner and Buerger, Zeitschrift für Kristallographie 117, 411, 1962; COD 9008090). The relaxed volume is 0.1% smaller. In the measured cell, the relaxed fractional coordinates put every atom within 0.06 Å of its measured place."], "notes_on_the_results": {"notes": ["Relaxed K₂Ti₆O₁₃: space group C2/m, 21 atoms in the primitive cell, 12.71 Å³ per atom, 3.57 g/cm³", "Neighbours: K has 8 O at 2.68 to 3.10 Å [3 more O at 3.33 to 3.36 Å]. Ti1, Ti2 and Ti3 have 6 O at 1.77 to 2.27 Å [TiO₆ octahedron, uneven bonds, angles 78 to 109°]. O1 has 2 Ti at 1.86 Å (180° apart) and 4 K at 3.10 Å. O2 and O3 have 2 Ti at 1.81 to 1.97 Å (110° apart) and 2 K at 2.68 to 2.77 Å. O4 has 2 Ti at 1.77 and 1.97 Å (170° apart) and 2 K at 2.91 Å. O5 and O6 have 4 Ti at 1.96 to 2.27 Å. O7 has 3 Ti (2 at 1.94 and 1 at 2.06 Å). The shortest Ti–Ti distance is 3.07 Å, K–Ti 3.45 Å and K–K 3.80 Å.", "Formation energy: −3.123 eV per atom, from bcc K (space group Im-3m), ω-Ti (space group P6/mmm; optB86b-vdW puts this form 11 meV per atom lower than hcp Ti) and O₂ molecules.", "Magnetism: no moments survive from a start with parallel spins.", "Band gap (optB86b-vdW): 2.88 eV, indirect, from the zone-boundary point k = (0.5, 0.5, −0.5) to Γ. The least direct gap is 2.97 eV, at a point near k = (0.92, 0.36, 0). Here k is in the reciprocal axes of the conventional cell."]}, "run_times": {"this_calculation": ["VASP, optB86b-vdW single point, 2 runs (21 atoms): 1.9 min (25 k-points, spin-polarised, light settings) and 2.9 min (80 k-points) on 32 vCPUs (AMD EPYC).", "The learned potential PET-OMat, finite-difference Hessian to precondition DFT's relaxation (21 atoms): 9 s on 4 vCPUs (Intel Xeon).", "VASP, optB86b-vdW relaxation (21 atoms, 25 k-points, 3 steps): 3.1 min on 32 vCPUs (AMD EPYC).", "VASP, optB86b-vdW single point with band energies (21 atoms, 36 k-points, bands at 133 k-points): 7.8 min on 32 vCPUs (AMD EPYC).", "Together these used 8.4 vCPU-hours."]}}